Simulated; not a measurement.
{"guest": "S", "face": "Ti(0001)", "about": "S in place of Ti, from the face inwards. That bears on whether it gathers at the face of a growing film of Ti, or is buried in it.", "method": "Plane-wave PAW DFT in VASP 6.6.1, with its usual datasets at 450 eV. rev-vdW-DF2 made the structures, from the proposals of the learned potential PET-MAD. RPBE, BEEF-vdW and r²SCAN+rVV10 are single points on those, with all lengths scaled to each one's own lattice. The face is an ideal one, in a small cell with no other defect, and energies are electronic unless they say otherwise. The slab is Ti42, 11.5 Å thick with its lowest 14 atoms held, in a cell of 0.51 nm² by 25 Å. Its k-mesh is 3×3 for structures and 5×5 for energies, which are extrapolated from a Gaussian smearing of 0.2 eV, and have a dipole correction. The slab's runs have no spin, and each state was tested for a magnet from one start in rev-vdW-DF2. Against rev-vdW-DF2's, lengths are +1.8% in RPBE, +0.7% in BEEF-vdW, +0.6% in r²SCAN+rVV10. The guest is counted from H2S less H2, in the gas, and the atom that it replaces from solid Ti.", "search": "One Ti atom was replaced in each of 3 of its planes. At each site, PET-MAD relaxed 32 starts up to 1.5 Å off the site, and DFT the lowest one or two that stayed within 2.4 Å of it and left the other atoms on theirs. Any structure in which whole planes of the film had slid was set aside, even if lower, since these values are for the unfaulted film. The guest may be lower between the atoms, on top of the face, or where a neighbour has filled the site, none of which is sought here, and nor is any barrier.", "known_errors": ["Our check against measurements, mostly quoted ones, had only lone atoms in pure metals, with no halogen and only two on a lattice site. It added the interstitials' zero-point energies. For the deepest H's energy against the enthalpy of solution in the bulk, in 14 cases (H), rev-vdW-DF2 was off by a mean 0.11 eV (24% of their mean size), and by 21% in the changes between them, which met our mark. The first figure is 42% in RPBE, 52% in BEEF-vdW and 23% in r²SCAN+rVV10. For the face's state against the deepest, beside the enthalpy of segregation, in 15 cases (C, S, Si and H), rev-vdW-DF2 was off by a mean 0.29 eV (23% of their mean size), and by 56% in the changes between them, which missed our mark. The first figure is 25% in RPBE, 25% in BEEF-vdW and 30% in r²SCAN+rVV10. Those on a lattice site were off by 0.70 eV (50%) and 0.75 eV (79%), against measurements that we had marked beforehand as weak.", "In random samples, the differences between a case's states and tops moved by a mean 0.01 eV (1% of their mean size) and at most 0.10 eV, in 174 cases, with two more k-points each way in rev-vdW-DF2. Lone atoms' formation energies then moved by a mean 0.01 eV (1% of their mean size) and at most 0.14 eV, in 171 cases. The Bader charges' grid wasn't tested.", "Our DFT code, a second code with its own datasets, differed on the energies between states and tops by a mean 0.02 eV (1% of their mean size) and at most 0.14 eV, in 122 cases, and in r²SCAN+rVV10 by a mean 0.02 eV (1% of their mean size) and at most 0.15 eV, in 122 cases. It didn't repeat the formation energies.", "On lattice sites, a larger slab moved those differences in rev-vdW-DF2 by a mean 0.11 eV (13% of their mean size) and at most 0.53 eV, in 18 cases, and the formation energies by a mean 0.09 eV (5% of their mean size) and at most 0.59 eV, in 20 cases.", "Between the atoms, a larger slab moved those differences in rev-vdW-DF2 by a mean 0.08 eV (4% of their mean size) and at most 0.37 eV, in 9 cases, and the formation energies by a mean 0.05 eV (4% of their mean size) and at most 0.20 eV, in 9 cases.", "With three times the starts, on the same potential, 1 of 119 states and 1 of 15 tops were new or over 0.05 eV lower."], "sites": [{"site_under_the_outermost_atoms_Å": 0.0, "the_guest_lies": "in the site", "formation_energy_eV": {"rev-vdW-DF2": -2.97, "RPBE": -2.22, "BEEF-vdW": -2.67, "r²SCAN+rVV10": -3.04, "range": "0.82 eV, 30% of their mean size", "signs": "agree"}, "energy_over_that_at_4.5_Å_eV": {"rev-vdW-DF2": -1.39, "RPBE": -1.61, "BEEF-vdW": -1.61, "r²SCAN+rVV10": -1.69, "range": "0.30 eV, 19% of their mean size", "signs": "agree"}, "in_rev-vdW-DF2": {"move_off_the_site_Å": 0.04, "height_over_the_clean_face's_outermost_atoms_Å": 0.03, "nearest_neighbours_Å": {"Ti": [2.71, 2.71, 2.71, 2.85, 2.87, 2.88, 2.88, 2.91, 2.91]}, "bader_charge_e": -1.39, "largest_move_of_a_film_atom_Å": 0.08, "it_and_its_neighbours_Å": "S 0.00 0.00 0.03; Ti -0.53 1.52 -2.15; Ti 1.57 -0.33 -2.15; Ti -1.08 -1.23 -2.14; Ti 2.69 0.94 -0.07; Ti 0.54 2.81 -0.06; Ti -2.20 1.85 -0.06; Ti 2.15 -1.91 -0.07; Ti -0.55 -2.85 -0.06; Ti -2.75 -0.95 -0.06"}}, {"site_under_the_outermost_atoms_Å": 2.2, "the_guest_lies": "in the site", "formation_energy_eV": {"rev-vdW-DF2": -1.89, "RPBE": -0.96, "BEEF-vdW": -1.4, "r²SCAN+rVV10": -1.8, "range": "0.93 eV, 61% of their mean size", "signs": "agree"}, "energy_over_that_at_4.5_Å_eV": {"rev-vdW-DF2": -0.3, "RPBE": -0.35, "BEEF-vdW": -0.34, "r²SCAN+rVV10": -0.45, "range": "0.15 eV, 42% of their mean size", "signs": "agree"}, "in_rev-vdW-DF2": {"move_off_the_site_Å": 0.58, "height_over_the_clean_face's_outermost_atoms_Å": -2.54, "nearest_neighbours_Å": {"Ti": [2.48, 2.5, 2.5, 2.52, 2.54, 2.56, 2.56, 2.6, 2.77]}, "bader_charge_e": -1.66, "largest_move_of_a_film_atom_Å": 0.88, "it_and_its_neighbours_Å": "S 0.00 0.00 -2.54; Ti 0.29 -1.67 -0.73; Ti -2.11 1.19 -1.92; Ti 0.54 2.44 -2.44; Ti 0.54 -1.87 -4.14; Ti -1.50 0.00 -4.59; Ti 2.52 0.26 -2.21; Ti 0.58 0.88 -0.21; Ti 1.30 0.84 -4.63; Ti -2.33 -1.47 -2.30"}}, {"site_under_the_outermost_atoms_Å": 4.5, "the_guest_lies": "in the site", "formation_energy_eV": {"rev-vdW-DF2": -1.59, "RPBE": -0.6, "BEEF-vdW": -1.06, "r²SCAN+rVV10": -1.35, "range": "0.99 eV, 86% of their mean size", "signs": "agree"}, "in_rev-vdW-DF2": {"move_off_the_site_Å": 0.35, "height_over_the_clean_face's_outermost_atoms_Å": -4.55, "nearest_neighbours_Å": {"Ti": [2.56, 2.57, 2.58, 2.62, 2.69, 2.75, 2.75, 2.78, 2.78, 2.84]}, "bader_charge_e": -1.57, "largest_move_of_a_film_atom_Å": 0.62, "it_and_its_neighbours_Å": "S 0.00 0.00 -4.55; Ti 0.34 2.54 -4.58; Ti -1.21 -1.40 -2.76; Ti 2.47 0.73 -4.57; Ti -1.21 -1.37 -6.43; Ti -2.29 1.42 -4.55; Ti -0.64 1.31 -2.22; Ti 1.44 -0.52 -6.84; Ti -0.74 1.35 -6.86; Ti 1.70 -2.20 -4.59; Ti 1.51 -0.63 -2.24"}}], "doubts": ["Some of these results are doubtful; see the notes after them."], "notes_on_the_results": {"doubts": ["The clean slab is 0.02 eV lower with spin in rev-vdW-DF2, with a moment of 5.1 μB. Every method's energy includes that gain, and the structure wasn't relaxed with it.", "The state at 2.2 Å has a whole plane of the film shifted sideways by 0.3 Å, so its energy may depend on the slab's size."]}, "run_times": ["rev-vdW-DF2 single points on a crystal at several volumes in VASP (2 atoms): 539 s on 16 vCPUs (AMD EPYC).", "RPBE single points on a crystal at several volumes in VASP (2 atoms): 63 s on 16 vCPUs (AMD EPYC).", "BEEF-vdW single points on a crystal at several volumes in VASP (2 atoms): 542 s on 16 vCPUs (AMD EPYC).", "r²SCAN+rVV10 single points on a crystal at several volumes in VASP (2 atoms): 160 s on 16 vCPUs (AMD EPYC).", "a search with the learned potential PET-MAD, 4 runs (42 atoms): 29 to 71 s each on 16 vCPUs (AMD EPYC, Intel Xeon).", "rev-vdW-DF2 relaxation of a slab in VASP, with the learned potential PET-MAD choosing the steps, 9 runs (42 atoms): 1,529 to 5,579 s each on 16 vCPUs (AMD EPYC, Intel Xeon).", "rev-vdW-DF2 single point on a slab in VASP, with Bader's charges by critic2, 6 runs (42 atoms): 1,215 to 3,262 s each on 16 vCPUs (AMD EPYC, Intel Xeon).", "RPBE, BEEF-vdW and r²SCAN+rVV10 single points on a slab in VASP, 4 runs (42 atoms): 4,638 to 7,223 s each on 16 vCPUs (AMD EPYC, Intel Xeon).", "rev-vdW-DF2 test for spin in VASP, 4 runs (42 atoms): 6,628 to 10,992 s each on 16 vCPUs (AMD EPYC, Intel Xeon).", "rev-vdW-DF2 relaxation of a molecule, and its single points in four functionals, in VASP, 2 runs (2 to 3 atoms): 132 to 206 s each on 16 vCPUs (AMD EPYC)."]}